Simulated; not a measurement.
{"series": "Al(CH3O)Cl*, on the clean faces of conductors", "what_changes": "the face", "about": "These values are gathered from the members' own records, and the series may have further members that aren't given here. A pair of members is compared in the methods that have both. The methods disagree on it if two put it in opposite orders, each by more than any stated margin, and it's otherwise too close to tell if one is within that margin. Signs are counted likewise. A percentage is null where the mean size is within the margin. Agreement between methods doesn't show that they're right.", "quantities": [{"quantity": "the energy of Al(solid) + CH4(g) + H2O(g) + HCl(g) → Al(CH3O)Cl* + 2 H2(g), in eV", "methods_and_checks": ["Plane-wave PAW DFT. rev-vdW-DF2 made the structures and vibrations, from starts that learned potentials proposed, and r²SCAN+rVV10, optB88-vdW and RPBE are single points on those structures. optB88-vdW is close kin to rev-vdW-DF2, so their agreement shows little, and RPBE has no dispersion, so it binds large fragments too weakly. A star marks what is adsorbed. Each fragment is alone in its cell on a clean face, where a film that grows is crowded and rough. Energies are electronic, with no zero-point energy unless they say so. Against 9 binding energies of H, O and small molecules on Ru, Rh and Ir, derived from measurements, the mean absolute error was 0.33 eV (29% of the mean size) in rev-vdW-DF2, 0.49 (43%) in r²SCAN+rVV10, 0.33 (29%) in optB88-vdW and 0.29 (25%) in RPBE. In rev-vdW-DF2, all of them were too strong. RPBE's error is mostly that of NH₃ and two alkanes, which it binds too weakly or not at all. In rev-vdW-DF2, 7 differences between them of over 0.2 eV (0.61 on average) were 25% off, and 100% had the right sign. So rev-vdW-DF2 missed our pass mark (0.2 eV and 25%, with differences under 50% off and 85% right in sign). Trends between faces are barely tested. No measured case had a halogen, a precursor or a large ligand, or was on Mo or a compound. In all 26 whole reactions that were checked against tabulated enthalpies (of metal halides, carbonyls and RuO₄), all four methods put the way from the gaseous precursor to the film too far uphill, by a mean 1.6 to 1.9 eV a molecule (47% to 57% of the mean size). Their spread doesn't show this error, and how it's shared among the steps is unknown."], "members": [{"member": "Al₃Ta(110)", "rev-vdW-DF2": -2.26, "r²SCAN+rVV10": -2.33, "optB88-vdW": -2.51, "RPBE": -1.35}, {"member": "D0₂₃-ZrAl₃(110)", "rev-vdW-DF2": -2.48, "r²SCAN+rVV10": -2.51, "optB88-vdW": -2.72, "RPBE": -1.6}], "agreement": {"margin": 0.05, "all methods but RPBE": {"on_each_member's_sign": {"agree": 2, "disagree": 0}, "on_each_pair's_order": {"agree": 1, "disagree": 0}}, "all methods": {"on_each_member's_sign": {"agree": 2, "disagree": 0}, "on_each_pair's_order": {"agree": 1, "disagree": 0}}, "r²SCAN+rVV10 against rev-vdW-DF2": {"on_each_member's_sign": {"agree": 2, "disagree": 0}, "on_each_pair's_order": {"agree": 1, "disagree": 0}, "mean_difference": -0.05, "mean_absolute_difference_as_percent_of_the_mean_size": 2.1, "mean_absolute_difference_in_changes_between_members_as_percent_of_their_mean_size": 18.2}, "optB88-vdW against rev-vdW-DF2": {"on_each_member's_sign": {"agree": 2, "disagree": 0}, "on_each_pair's_order": {"agree": 1, "disagree": 0}, "mean_difference": -0.245, "mean_absolute_difference_as_percent_of_the_mean_size": 10.3, "mean_absolute_difference_in_changes_between_members_as_percent_of_their_mean_size": 4.5}, "RPBE against rev-vdW-DF2": {"on_each_member's_sign": {"agree": 2, "disagree": 0}, "on_each_pair's_order": {"agree": 1, "disagree": 0}, "mean_difference": 0.895, "mean_absolute_difference_as_percent_of_the_mean_size": 37.8, "mean_absolute_difference_in_changes_between_members_as_percent_of_their_mean_size": 13.6}}}]}